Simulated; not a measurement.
{"formula": "Al4B6O15", "space_group": "R3", "property": "vacancy", "of": {"defect": "Al vacancy", "site": ["Al", "9b", 0.0243, 0.7675, 0.0578], "charge": 0}, "method": {"name": "r²SCAN supercell, relaxed in a fixed cell", "program": "dft", "known_error": "In 25 pure metals the vacancy's energy was 0.3 eV from the measured one on average and up to 1.1 eV off, and five vacancies other than O's in compounds with a gap were 0.2 to 1.1 eV too low; no alloy or metallic compound was checked, and of magnetic compounds only two oxides, whose O vacancies were 0.3 and 0.9 eV too high."}, "notes": ["It is in a supercell of 100 atoms that repeats every 10.9 Å.", "In the compound the chemical potential of Al is at most its element's, and wherever it is lower, the vacancy costs less by as much.", "Only the neutral defect was calculated, though in a crystal with a gap a charged one may cost less.", "An element's sites are numbered in the order in which the structure lists them.", "The remaining notes are on the crystal's structure and ground state.", "The gap in r²SCAN is typically 20 to 30% too narrow, by our tests."], "caution": "Some of these results are doubtful; see the notes after them.", "values": {"formation_energy_with_its_atom_put_in_its_element_eV": 13.47, "the_same_with_no_atom_moved_eV": 14.51, "element_as": "fcc Al (space group Fm-3m)", "change_of_net_moment_muB": 1.0}, "structure": {"cell": {"a": 11.44, "c": 6.48}, "sites": [["Al", "3a", 0, 0, 0], ["Al", "9b", 0.0243, 0.7675, 0.0578], ["B", "9b", 0.185, 0.0422, 0.3136], ["B", "9b", 0.1968, 0.1356, 0.6579], ["O", "9b", 0.0578, 0.155, 0.1805], ["O", "9b", 0.0702, 0.6844, 0.2594], ["O", "9b", 0.1549, 0.1176, 0.8594], ["O", "9b", 0.1622, 0.0274, 0.5254], ["O", "9b", 0.1748, 0.7979, 0.8999]], "relaxed_in": "r²SCAN", "starting_structure": "a calculated one from the Materials Project"}, "ground_state": {"method": "r²SCAN", "program": "dft", "energy_above_hull_meV_per_atom": 0, "magnetic_order": "none"}, "notes_on_the_results": {"notes": ["Of the sites that DFT relaxed, the cheapest is Al2.", "Relaxing moves the nearest atoms: 6 O by 0.04 to 0.40 Å outwards. That counts only the distance from the site, and the whole move is up to 0.98 Å. The distances that shorten by 0.4 Å or more, to under 3.6 Å, are 1 O–O from 2.50 to 1.47 Å, 1 B–O from 2.98 to 2.39 Å, 1 B–O from 3.58 to 2.59 Å, 1 O–O from 2.85 to 2.45 Å, 1 B–O from 3.64 to 2.89 Å, 1 O–O from 3.92 to 2.95 Å and 1 more, which may include new bonds.", "The crystal's gap in r²SCAN is 6.59 eV, and the vacancy leaves 1.0 electrons in it, about 0.5 eV above the valence band, and 1.0 empty states in it, about 0.5 eV above the valence band, and 2.0 empty states in it, about 3.7 eV above the valence band. Further filled levels lie up to about 0.3 eV above the valence band.", "Many real oxides, nitrides and halides trap a hole on one or two anions beside a cation's vacancy, and a functional without exact exchange tends to spread it. So such a vacancy's empty levels may lie much deeper in the gap, and nothing here shows that it is a shallow acceptor.", "A learned potential (PET-OMat) gave DFT its first guesses. It also pushed the atoms around this vacancy to look for other minima, and the lowest that it reached in that way led DFT to a higher form. From the undistorted crystal, DFT reached the same energy. 14 further starting structures for DFT had a new bond between two of the vacancy's anions, or one anion moved into the empty site. Those gave no clearly lower form. Also relaxed: Al2 from a pushed guess, 0.02 eV higher (its largest move is O's 0.79 Å and its shortest new contact is O–O at 1.47 Å); Al2 from a starting structure with an anion in the empty site, 0.12 eV higher (its largest move is O's 1.42 Å and its shortest new contact is O–O at 1.44 Å); Al1 from its first guess, 0.19 eV higher (its largest move is O's 0.29 Å); Al1 from a starting structure with bonded anions, 0.26 eV higher; Al2 from a starting structure with an anion in the empty site, 0.43 eV higher; Al1 from a starting structure with bonded anions, 1.03 eV higher; Al1 from a starting structure with an anion in the empty site, 1.10 eV higher; Al2 from a starting structure with bonded anions, 1.31 eV higher; Al1 from a starting structure with bonded anions, 1.62 eV higher; Al2 from a starting structure with an anion in the empty site, 1.97 eV higher."]}, "run_times": {"this_property": ["The learned potential PET-OMat, relaxations of a supercell with a vacancy (99 atoms, 2 defect positions): 2.2 min on 16 vCPUs (Intel Xeon).", "r²SCAN relaxation in a fixed cell, 37 runs (9 k-points): from 13 s (99 atoms, 6 steps) to 2.0 min (99 atoms, spin-polarised, 10 steps) on 16 vCPUs, summing to 35 min.", "r²SCAN single point, 45 runs (99 atoms, spin-polarised): from 15 s to 2.0 min (both of those: 9 k-points) on 16 vCPUs, summing to 31 min.", "r²SCAN single point, 2 runs (25 atoms): 22 s (36 k-points) and 30 s (108 k-points) on 4 vCPUs (Intel Xeon).", "Together these used 18 vCPU-hours.", "Its runs, timed or not, include those on the perfect crystal, but not any shared ones behind its element's energy."]}}